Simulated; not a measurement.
{"formula": "VRuRhZn", "space_group": "F-43m", "property": "Bader charges", "method": {"name": "r²SCAN, with Bader's analysis of the density", "program": "our DFT code", "known_error": "In our tests on over 100 crystals, our DFT code's and VASP's mean charges of an element differed by 0.01 e in the median, and by about 0.3 e at most, in perchlorates, where our DFT code's match a calculation with all the electrons."}, "notes": ["A Bader charge is not an oxidation state: in a salt it's usually smaller, and in an alloy it also counts how the atoms share the space.", "Our own script averages the atoms' charges, and gives any maximum of the density on a bond between two like atoms of a non-metal or metalloid to those atoms.", "Electrons between the atoms, as in an electride, count as an atom's unless the density has a maximum there."], "structure": {"cell": {"a": 5.961}, "sites": [["V", "4a", 0, 0, 0], ["Ru", "4c", 0.25, 0.25, 0.25], ["Rh", "4d", 0.75, 0.75, 0.75], ["Zn", "4b", 0.5, 0.5, 0.5]], "relaxed_in": "r²SCAN", "starting_structure": "a calculated one from the Alexandria database"}, "values": {"mean_charges_e": {"V": 1.24, "Ru": -0.69, "Rh": -0.85, "Zn": 0.29}, "mean_basin_volumes_Å3": {"V": 9.2, "Ru": 16.6, "Rh": 16.6, "Zn": 10.5}}, "ground_state": {"method": "r²SCAN", "program": "our DFT code", "energy_above_hull_meV_per_atom": 19, "magnetic_order": "none"}, "notes_on_the_results": {"notes": ["The remaining notes are on the crystal's structure and ground state.", "The crystal lies 19 meV per atom above another structure of this formula, one from our own calculations in space group P4/nmm."]}, "run_times": {"this_property": ["Our DFT code, r²SCAN single point with Bader charges (4 atoms, 16×16×16 k-mesh): 17 s on 4 vCPUs (AMD EPYC)."]}}